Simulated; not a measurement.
{"formula": "TlSO3F", "space_group": "Pnma", "property": "band gap", "method": {"name": "HSE06, without phonons or spin–orbit coupling, but for the values that name the coupling", "program": "dft", "known_error": "In our tests on ten halides of Tl or Pb, HSE06 without spin–orbit coupling missed the measured gap by 0.3 eV on average, either way."}, "notes": ["HSE06's band edges were sought on its k-mesh, at points where the ground state's bands lie at or near their edges, and where its own levels pointed to a narrower gap. So a place that symmetry doesn't fix is usually taken from those bands, and is only rough.", "The change that spin–orbit coupling makes to the gap is from HSE06 made self-consistent with it.", "In our tests on five halides of Tl or Pb, HSE06's gap with the coupling was 0.4 to 1.0 eV narrower than the measured one.", "Coordinates of k are in the reciprocal axes of the conventional cell."], "structure": {"cell": {"a": 5.222, "b": 5.533, "c": 13.461}, "sites": [["Tl", "4c", 0.0462, 0.25, 0.133], ["S", "4c", 0.4187, 0.25, 0.8722], ["O", "4c", 0.164, 0.25, 0.9151], ["O", "8d", 0.0097, 0.5284, 0.3228], ["F", "4c", 0.1006, 0.25, 0.5311]], "relaxed_in": "r²SCAN", "starting_structure": "a calculated one from the Materials Project"}, "values": {"band_gap_eV": 6.14, "gap_type": "indirect", "valence_top_at": "near k = (0, 0.47, 0.08)", "conduction_bottom_at": "near k = (0.4, 0, 0)", "least_direct_gap_eV": 6.26, "least_direct_gap_at": "zone-boundary point k = (0, 0.5, 0)", "band_gap_with_spin_orbit_eV": 5.89, "least_direct_gap_with_spin_orbit_eV": 6.0}, "ground_state": {"method": "r²SCAN", "program": "dft", "energy_above_hull_meV_per_atom": 0, "band_gap_eV": 5.28, "band_gap_with_spin_orbit_eV": 4.99, "magnetic_order": "none"}, "run_times": {"this_property": ["HSE06 single point with band energies, 2 runs (24 atoms): 25 s (12 k-points, bands at 5 k-points) and 37 s (18 k-points, bands at 8 k-points) on 16 vCPUs (AMD EPYC).", "HSE06+SOC single point with band energies (24 atoms, 12 k-points, bands at 5 k-points): 1.8 min on 32 vCPUs (AMD EPYC).", "Together these used 73 vCPU-minutes."]}}